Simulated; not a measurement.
{"formula": "C10H20MoN2O2", "space_group": "P-1", "property": "relaxed structure and formation energy", "method": {"name": "r²SCAN+rVV10", "program": "dft", "known_error": "On molecular and organic crystals with hydrogen in our tests, none with a Hubbard U, it put 14 formation energies 0.1 eV per atom below their measured enthalpies, and made volumes 5% too small, on average. Its competing phases and elements may have used any of our builds. Put on one zero, their energies agreed within 0.13 meV per atom in nine of ten, but about one magnetic run in fifty ended in another state."}, "notes": ["The hull is built from a list of measured and predicted phases of these elements, in the same method. Most of those were relaxed by a learned potential and then loosely by DFT, which in a few left the potential's cell as it was.", "In our tests the cohesive energies of 22 transition metals missed by 0.4 eV per atom on average, and a compound carries its elements' errors in proportion.", "The formation energy leaves out zero-point energy, which matters with so much hydrogen.", "The cohesive energy is relative to free atoms, and not to free molecules.", "An organic compound can lie far above the hull and still keep, since its bonds change only over high barriers.", "The groups are judged by their atoms' distances, and leave out bonds to metals.", "A label such as N1 counts that element's sites, in the structure's order.", "The formation energy is relative to N₂ molecules, H₂ molecules, bcc Mo, graphite and O₂ molecules.", "Our list of phases has no other structure of this formula, so none was compared.", "In a crystal of molecules, the gap in r²SCAN+rVV10 was typically 35 to 45% narrower than by G₀W₀ in our tests."], "structure": {"cell": {"a": 8.101, "b": 8.866, "c": 9.364, "alpha": 68.63, "beta": 76.44, "gamma": 66.1}, "sites": [["N", "2i", 0.1643, 0.1976, 0.394], ["N", "2i", 0.2177, 0.0052, 0.6337], ["H", "2i", 0.0453, 0.5439, 0.374], ["H", "2i", 0.0865, 0.4908, 0.7291], ["H", "2i", 0.0669, 0.6192, 0.1704], ["H", "2i", 0.0736, 0.3092, 0.0974], ["H", "2i", 0.0757, 0.0691, 0.9028], ["H", "2i", 0.159, 0.7598, 0.9063], ["H", "2i", 0.2406, 0.1682, 0.8323], ["H", "2i", 0.2338, 0.413, 0.0147], ["H", "2i", 0.2771, 0.9792, 0.9938], ["H", "2i", 0.3069, 0.1854, 0.1068], ["H", "2i", 0.3003, 0.3552, 0.5287], ["H", "2i", 0.3257, 0.3479, 0.2669], ["H", "2i", 0.3527, 0.591, 0.2373], ["H", "2i", 0.3474, 0.6696, 0.7831], ["H", "2i", 0.3811, 0.6862, 0.9565], ["H", "2i", 0.4394, 0.153, 0.6386], ["H", "2i", 0.4519, 0.9158, 0.7458], ["H", "2i", 0.5074, 0.5409, 0.3683], ["H", "2i", 0.4838, 0.2176, 0.4387], ["H", "2i", 0.4904, 0.7158, 0.1933], ["Mo", "2i", 0.0253, 0.9117, 0.6072], ["C", "2i", 0.0468, 0.5136, 0.2704], ["C", "2i", 0.1947, 0.3411, 0.2639], ["C", "2i", 0.2036, 0.3097, 0.112], ["C", "2i", 0.2216, 0.0437, 0.8825], ["C", "2i", 0.2498, 0.1385, 0.5205], ["C", "2i", 0.268, 0.7692, 0.3648], ["C", "2i", 0.2989, 0.7507, 0.8594], ["C", "2i", 0.3079, 0.931, 0.7754], ["C", "2i", 0.3748, 0.2199, 0.5325], ["C", "2i", 0.415, 0.6461, 0.2877], ["O", "2i", 0.1793, 0.9175, 0.2802], ["O", "2i", 0.2349, 0.7236, 0.511]], "relaxed_in": "r²SCAN+rVV10", "before_relaxation": {"source": "a measured one from the Crystallography Open Database", "space_group": "P-1", "cell": {"a": 8.302, "b": 9.06, "c": 9.525, "alpha": 68.84, "beta": 77.08, "gamma": 65.81}, "sites": [["N", "2i", 0.1597, 0.1934, 0.3985], ["N", "2i", 0.2138, 0.0037, 0.6338], ["H", "2i", 0.04, 0.5224, 0.3702], ["H", "2i", 0.0702, 0.4977, 0.7353], ["H", "2i", 0.0696, 0.5952, 0.1903], ["H", "2i", 0.0863, 0.2981, 0.1113], ["H", "2i", 0.0911, 0.0467, 0.9092], ["H", "2i", 0.1761, 0.7582, 0.8824], ["H", "2i", 0.2174, 0.1536, 0.8294], ["H", "2i", 0.2257, 0.3915, 0.0368], ["H", "2i", 0.2782, 0.988, 0.9718], ["H", "2i", 0.2941, 0.1914, 0.1209], ["H", "2i", 0.3038, 0.3312, 0.5282], ["H", "2i", 0.3059, 0.3383, 0.2774], ["H", "2i", 0.3534, 0.6274, 0.2248], ["H", "2i", 0.356, 0.6823, 0.7852], ["H", "2i", 0.3633, 0.6999, 0.9447], ["H", "2i", 0.4183, 0.1512, 0.6349], ["H", "2i", 0.429, 0.9221, 0.7482], ["H", "2i", 0.4618, 0.544, 0.3709], ["H", "2i", 0.4655, 0.2, 0.4557], ["H", "2i", 0.4949, 0.6996, 0.2364], ["Mo", "2i", 0.0258, 0.9126, 0.6058], ["C", "2i", 0.0443, 0.5036, 0.2741], ["C", "2i", 0.1898, 0.3338, 0.2699], ["C", "2i", 0.1999, 0.3007, 0.1214], ["C", "2i", 0.2144, 0.0394, 0.8808], ["C", "2i", 0.2445, 0.134, 0.5231], ["C", "2i", 0.2628, 0.7729, 0.3684], ["C", "2i", 0.2992, 0.7517, 0.8538], ["C", "2i", 0.3027, 0.9303, 0.7747], ["C", "2i", 0.369, 0.2108, 0.5367], ["C", "2i", 0.4057, 0.6503, 0.2936], ["O", "2i", 0.1758, 0.9184, 0.2844], ["O", "2i", 0.2327, 0.7279, 0.5116]]}}, "values": {"formation_energy_eV_per_atom": -0.288, "energy_above_hull_meV_per_atom": 113, "cohesive_energy_eV_per_atom": 4.43, "band_gap_eV": 2.4, "gap_is_direct": true, "least_direct_gap_eV": 2.4, "density_g_per_cm3": 1.73, "volume_Å3_per_atom": 8.14, "magnetic_order": "none", "covalent_groups_of_non_metals_per_formula_unit": {"C8H17N2": 1, "C2H3O2": 1}, "dimensions_of_bonding": 0, "is_polar": false, "nearest_neighbours_Å": {"H–C": 1.08, "C–O": 1.27, "N–C": 1.34, "Mo–Mo": 2.06}, "neighbours": {"N1 and N2": "2 C at 1.34 to 1.47 Å (120° apart) and 1 Mo at 2.13 Å", "H1, H2, H3, H4, H5, H6, H7, H8, H9, H10, H11, H12, H13, H14, H15, H16, H17, H18, H19 and H20": "1 C at 1.08 to 1.10 Å", "Mo": "1 Mo at 2.06 Å, 2 O at 2.11 and 2.14 Å and 2 N at 2.13 Å [MoO₂N₂, flat, with angles of 89 to 175°]", "C1, C3, C4, C7, C9 and C10": "3 H at 1.08 to 1.10 Å and 1 C at 1.50 to 1.53 Å", "C2 and C8": "1 H at 1.09 to 1.10 Å, 1 N at 1.46 to 1.47 Å and 2 C at 1.53 Å", "C5": "2 N at 1.34 Å (117° apart) and 1 C at 1.50 Å", "C6": "2 O at 1.27 Å (122° apart) and 1 C at 1.50 Å", "O1 and O2": "1 C at 1.27 Å and 1 Mo at 2.11 to 2.14 Å (C–O–Mo 116 to 117°)"}, "lowest_mixture_of_other_formulas": [{"formula": "CH4", "space_group": "I-43m", "share_of_atoms": 0.536, "formation_energy_eV_per_atom": -0.258, "structure_is_from": "the Materials Project"}, {"formula": "(NH4)2MoO4", "space_group": "P2_1/c", "share_of_atoms": 0.214, "formation_energy_eV_per_atom": -1.036, "structure_is_from": "the Materials Project"}, {"formula": "C", "share_of_atoms": 0.179}, {"formula": "MoN2H2", "space_group": "R3m", "share_of_atoms": 0.071, "formation_energy_eV_per_atom": -0.564, "structure_is_from": "our own calculations"}], "energy_above_that_mixture_meV_per_atom": 113}, "measured": ["Measured at 150 K: a = 8.302 Å, b = 9.060 Å, c = 9.525 Å, α = 68.84°, β = 77.08° and γ = 65.81° (Brown et al., Dalton Transactions, 2008; COD 7003288). The relaxed volume is 6.2% smaller. In the measured cell, the relaxed fractional coordinates put every atom but H within 0.11 Å of its measured place, and every H within 0.39 Å. A measured place of H is often rough, above all where it was found with X-rays, which hardly see H and put it too near the atom that it is bonded to."], "notes_on_the_results": {"notes": ["DFT reaches this structure both by itself and after a learned potential has taken the relaxation's first steps. No distortion of lower symmetry was looked for, except any that an order of spins or orbitals brings, so the crystal may be unstable against one.", "Its volume ends 6% smaller than in the measured structure from which it began. The calculation leaves out thermal and zero-point expansion.", "The strongest bonds, judged by their lengths, form separate Mo₂C₂₀O₄N₄H₄₀ groups, and the shortest contact between those is H–H at 2.17 Å. Between atoms other than H it is C–C at 3.30 Å.", "No moments survive from a start with parallel spins.", "The band gap is direct, at the zone-boundary point k = (0.5, 0, 0). The valence bands are as high at Γ, to within 0.01 eV. Here k is in the reciprocal axes of the conventional cell."]}, "run_times": {"relaxation_and_ground_state": ["The learned potential PET-MAD, first guess at the structure, which DFT may not use (70 atoms): 46 s on 4 vCPUs (Intel Xeon).", "r²SCAN+rVV10 single point, 2 runs (70 atoms, 18 k-points, spin-polarised): 14 s each on 16 vCPUs (AMD EPYC).", "r²SCAN+rVV10 relaxation, 3 runs (70 atoms): from 17 s (12 k-points, 10 steps) to 63 s (18 k-points, 12 steps) on 16 vCPUs (AMD EPYC), summing to 1.8 min.", "r²SCAN+rVV10 single point with band energies, 2 runs (70 atoms, 3×3×3 k-mesh): 22 s (bands at 30 k-points) and 31 s (bands at 97 k-points) on 16 vCPUs.", "Together these used 53 vCPU-minutes."]}}